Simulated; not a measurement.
{"formula": "C6H26As2Mn3N8S6", "space_group": "P-1", "property": "Bader charges", "method": {"name": "r²SCAN+rVV10, with Bader's analysis of the density", "program": "our DFT code", "known_error": "In our tests on over 100 crystals, our DFT code's and VASP's mean charges of an element differed by 0.01 e in the median, and by about 0.3 e at most, in perchlorates, where our DFT code's match a calculation with all the electrons."}, "notes": ["Sites are numbered by element in the order of the structure's list, and are given only where an element's atoms differ by 0.05 e or more.", "A Bader charge is not an oxidation state: in a salt it's usually smaller, and in an alloy it also counts how the atoms share the space.", "Our own script averages the atoms' charges, and gives any maximum of the density on a bond between two like atoms of a non-metal or metalloid to those atoms.", "The remaining notes are on the crystal's structure and ground state.", "Without a U, the gap in r²SCAN+rVV10 of a compound with moments on an open d shell can be several times too narrow.", "r²SCAN+rVV10 can choose the wrong magnetic order, or give one to a crystal that really has none."], "caution": "The crystal's structure or ground state is in some doubt; see the notes after the results.", "values": {"mean_charges_e": {"Mn": 1.36, "C": 0.33, "As": 0.77, "N": -0.99, "H": 0.23, "S": -0.94}, "charges_of_unlike_sites_e": {"Mn1": 1.34, "Mn2": 1.34, "Mn3": 1.4, "N1": -0.82, "N2": -0.79, "N3": -1.15, "N4": -1.19, "H1": 0.42, "H2": 0.05, "H3": 0.04, "H4": 0.02, "H5": 0.01, "H6": 0.4, "H7": 0.4, "H8": 0.42, "H9": 0.0, "H10": 0.38, "H11": 0.01, "H12": 0.42, "H13": 0.4}, "mean_basin_volumes_Å3": {"Mn": 11.3, "C": 7.5, "As": 24.4, "N": 12.3, "H": 5.1, "S": 29.6}}, "structure": {"cell": {"a": 7.681, "b": 7.938, "c": 9.897, "alpha": 74.47, "beta": 70.98, "gamma": 74.62}, "sites": [["Mn", "1a", 0, 0, 0], ["Mn", "1c", 0, 0.5, 0], ["Mn", "1f", 0.5, 0, 0.5], ["C", "2i", 0.0941, 0.97, 0.5179], ["C", "2i", 0.1613, 0.2741, 0.4409], ["C", "2i", 0.3242, 0.3715, 0.3749], ["As", "2i", 0.3777, 0.2, 0.8599], ["N", "2i", 0.1436, 0.7492, 0.1206], ["N", "2i", 0.2236, 0.6155, 0.0326], ["N", "2i", 0.2304, 0.0846, 0.4318], ["N", "2i", 0.4686, 0.2941, 0.4538], ["H", "2i", 0.0418, 0.6997, 0.2073], ["H", "2i", 0.0739, 0.9645, 0.6337], ["H", "2i", 0.0519, 0.3384, 0.3846], ["H", "2i", 0.1028, 0.2817, 0.5564], ["H", "2i", 0.1588, 0.8353, 0.4978], ["H", "2i", 0.2429, 0.7774, 0.1547], ["H", "2i", 0.2631, 0.0777, 0.3242], ["H", "2i", 0.2936, 0.678, 0.9326], ["H", "2i", 0.2723, 0.5142, 0.3756], ["H", "2i", 0.3172, 0.5155, 0.0752], ["H", "2i", 0.3891, 0.3551, 0.2617], ["H", "2i", 0.4144, 0.6533, 0.6057], ["H", "2i", 0.4195, 0.3398, 0.5496], ["S", "2i", 0.1723, 0.1783, 0.0844], ["S", "2i", 0.2171, 0.4554, 0.7532], ["S", "2i", 0.3072, 0.9897, 0.7831]], "relaxed_in": "r²SCAN+rVV10", "starting_structure": "a measured one from the Crystallography Open Database"}, "ground_state": {"method": "r²SCAN+rVV10", "program": "our DFT code", "energy_above_hull_meV_per_atom": 116, "magnetic_order": "ferrimagnetic", "kind_of_order_is_decided_in_this_method": false}, "notes_on_the_results": {"notes": ["The remaining notes are on the crystal's structure and ground state.", "The magnetic order is undecided, since the lowest states are too close to rank with confidence.", "The gap depends on the order: in r²SCAN+rVV10 and on the same k-points, another state, with opposed spins and no net moment, has a gap that is 0.11 eV wider."]}, "run_times": {"this_property": ["Our DFT code, r²SCAN+rVV10 single point with Bader charges (51 atoms, 96 k-points, spin-polarised): 2.2 min on 16 vCPUs (AMD EPYC)."]}}